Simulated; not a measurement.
{"formula": "LaYMg2Ag4", "space_group": "R-3m", "property": "orbital make-up of the electronic states", "method": {"name": "r²SCAN, with Löwdin's projections of the states", "program": "our DFT code", "known_error": "In our tests on 61 crystals, our DFT code and VASP agreed within 0.05 eV on a centre and 1 point on a share nine times in ten, but another choice of orbitals often changes a share by 10 to 60% of itself, and typically moves a centre by 0.1 eV, or by 0.3 for an early metal's d and 0.7 for a metal's p."}, "notes": ["Our DFT code projects the states on free atoms' orbitals, made orthogonal by Löwdin's method, and our own script averages over energy, so counts and shares are approximate.", "A shell's centre is the mean energy of the middle 80% of its filled states, over all its element's atoms, and its marks are the means around their 10% and 90% points. Its count includes its share of the bonds, so a formally empty shell has one too.", "Energies are from the Fermi level, and states are counted down to −12 eV, or −17 for La 5d and Y 4d. A shell may have gaps between its marks, so its centre is a mean and needn't be a level. Weight in a distant band can pull a mark far out, and the centre too.", "Densities of states are of both spins, and are converged to about 5%, except beside narrow peaks and in dips. Those at the Fermi level are averaged over about 0.1 eV, so beside a steep edge they take in its tail.", "The rest of the states lies in shells that aren't named, such as most elements' outer s, or in no orbital, as between the atoms. Most metals' empty p shells aren't projected on, so their neighbours' counts and shares take in part of that weight.", "The d shells of La and Y are wide enough to take in part of the neighbours' states, so their weight in the filled states and at the Fermi level can be too high.", "The f shell of La is empty in the free atom, so its count is mixed in from other states, and its weight in the filled states and at the Fermi level depends much on the projection."], "values": {"filled_shells": {"La 5d": {"electrons_per_atom": 2.6, "centre_eV": -1.71, "lower_mark_eV": -5.3, "upper_mark_eV": -0.2}, "La 4f": {"electrons_per_atom": 0.1, "centre_eV": -2.03, "lower_mark_eV": -5.4, "upper_mark_eV": -0.1}, "Y 4d": {"electrons_per_atom": 2.5, "centre_eV": -1.95, "lower_mark_eV": -5.5, "upper_mark_eV": -0.2}, "Ag 4d": {"electrons_per_atom": 9.8, "centre_eV": -5.15, "lower_mark_eV": -5.6, "upper_mark_eV": -4.6}}, "states_at_the_fermi_level_per_eV_per_atom": 0.75, "mean_states_per_eV_per_atom_in_ranges_from_the_fermi_level": {"−1.5 to 0 eV": 0.45, "−0.3 to 0 eV": 0.69, "0 to 0.3 eV": 0.7, "0 to 1.5 eV": 0.47}, "shares_at_the_fermi_level_percent": {"La 5d": 29, "Y 4d": 27, "Ag 4d": 4, "La 4f": 2, "the rest": 38}, "states_at_the_fermi_level_per_eV_per_atom_of_its_element": {"La 5d": 1.77, "La 4f": 0.12, "Y 4d": 1.61, "Ag 4d": 0.056}}, "structure": {"cell": {"a": 4.859, "c": 26.501}, "sites": [["La", "3a", 0, 0, 0], ["Y", "3b", 0, 0, 0.5], ["Mg", "6c", 0, 0, 0.2443], ["Ag", "6c", 0, 0, 0.1199], ["Ag", "6c", 0, 0, 0.39]], "relaxed_in": "r²SCAN", "starting_structure": "a calculated one from the Alexandria database"}, "ground_state": {"method": "r²SCAN", "program": "our DFT code", "energy_above_hull_meV_per_atom": 16, "magnetic_order": "none"}, "notes_on_the_results": {"notes": ["Within 1.5 eV of the Fermi level the density of states, per eV and atom and averaged over about 0.1 eV, is highest (0.75) at −0.05 eV. It stays above half of that from −0.68 to +0.62 eV. Within 1.5 eV of the Fermi level it is lowest (0.33) at −1.20 eV."]}, "run_times": {"this_property": ["Our DFT code, r²SCAN single point with density of states (8 atoms, 9×9×9 k-mesh, 16×16×16 k-mesh for the density of states): 27 s on 16 vCPUs (AMD EPYC)."]}}